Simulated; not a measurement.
{"material": "amorphous Si₀.₉Sn₀.₁O₂ on GaN", "family": "amorphous insulators on GaN and silicon carbide", "design": {"channel": "GaN", "host": "Si", "guest": "Sn", "share": 0.1, "nitrogen": 0}, "what": "one cell of amorphous Si₀.₉Sn₀.₁O₂", "formula": "Sn4O78Si35", "method": "Quenched from the melt with the learned potential PET-MAD, which also gave the vibrations, and relaxed with its cell in r²SCAN (our DFT code). The gap with vibrations is from one snapshot, so its difference from the gap at rest is noisy. A gap is at Γ. It passes over one filled level for every 20 anions, and up to as many empty ones that are spread over fewer than ten atoms. The optical permittivity is from r²SCAN in VASP.", "check_against_measurements": {"summary": "Barriers for holes were compared with 18 photoemission values from three groups, mostly of simple oxides on GaN. A change of insulator within one group's values was 0.63 eV off, against 1.03 eV for predicting no change, but among the metal oxides alone it was hardly better than predicting no change. Barriers for electrons failed the same check (1.6 eV off, no better than no change), and oxynitrides, the interface's own dipole and the other properties are unchecked.", "properties": {"barrier for holes": {"bar": "missed, with an error in a change of 0.63 eV, where 0.5 was allowed and predicting no change gives 1.03", "least_change_taken_as_resolved": "0.65 eV"}}, "failed": {"barrier for electrons": "an error in a change of 1.63 eV, against a bar of 0.50 and 1.60 for predicting no change"}}, "known_limit": "Against 12 measured cases on GaN and SiC, ten of this method's conduction edges were within about 0.8 eV, as often high as low. MgO's was about 3 eV too low, and that of an oxide of Al and Ti 1.5 eV too high. So a change in the barrier for electrons between insulators was no better than predicting none.", "caveats": ["By our own rule, a cell is partly crystallised if its cations' strongest Bragg peak is over half a perfect crystal's. Glassy ones have 0.15 to 0.4 of it, and some lie between.", "The hybrid's gaps of these glasses can miss those of real films by about 2 eV either way. Silica's is 9.9 eV against a measured 8.9 (Afanas'ev and Stesmans, 2000), and MgO's barriers on GaN are 2.3 eV for holes and 0.1 for electrons, against a measured 1.2 and 2.8 (Supardan and colleagues, 2019)."], "quench_ps": 13.8, "partly_crystallised": false, "density_g_cm3": 2.354, "optical_permittivity_zz": 2.135, "gap_ev": {"r2scan": 3.727, "hse06": 4.903, "dielectric_dependent_pbe0": 8.002, "dielectric_dependent_pbe0_with_vibrations": 7.85}, "cations": {"Si": {"anions_around": 4.0, "median_bond_angstrom": 1.62}, "Sn": {"anions_around": 4.5, "median_bond_angstrom": 1.958}}, "largest_force_left_ev_angstrom": 0.048, "structure_from_learned_potential": {"lattice_angstrom": [[12.412, 0.0, 0.0], [0.0, 12.412, 0.0], [0.0, 0.0, 12.412]], "sites_fractional": [["O", 0.7305, 0.9079, 0.1062], ["O", 0.2342, 0.0495, 0.6247], ["O", 0.6349, 0.5645, 0.6165], ["O", 0.7659, 0.582, 0.3525], ["O", 0.9649, 0.3703, 0.7542], ["O", 0.4345, 0.0569, 0.2115], ["O", 0.6957, 0.6737, 0.1771], ["Sn", 0.0984, 0.3238, 0.822], ["O", 0.4525, 0.3843, 0.3863], ["O", 0.9499, 0.9357, 0.3553], ["O", 0.599, 0.3692, 0.5722], ["O", 0.7371, 0.016, 0.7019], ["O", 0.4331, 0.3186, 0.6944], ["O", 0.2585, 0.7049, 0.6151], ["Si", 0.0962, 0.4495, 0.0495], ["O", 0.2641, 0.7174, 0.9898], ["Si", 0.368, 0.6427, 0.6476], ["Si", 0.293, 0.0085, 0.7331], ["O", 0.1078, 0.4547, 0.5245], ["O", 0.3905, 0.0844, 0.7789], ["O", 0.1277, 0.0862, 0.0222], ["Si", 0.1374, 0.3284, 0.5129], ["O", 0.3455, 0.2017, 0.3621], ["Si", 0.7357, 0.3888, 0.0017], ["Si", 0.7412, 0.989, 0.2073], ["O", 0.682, 0.2702, 0.9929], ["Si", 0.3789, 0.9958, 0.1118], ["O", 0.9546, 0.1428, 0.3856], ["O", 0.567, 0.8756, 0.6981], ["Si", 0.1594, 0.0656, 0.1471], ["Si", 0.9235, 0.4829, 0.1162], ["Si", 0.8006, 0.6512, 0.248], ["O", 0.1618, 0.8785, 0.5226], ["O", 0.073, 0.1683, 0.8285], ["O", 0.762, 0.802, 0.6814], ["O", 0.2085, 0.5161, 0.0613], ["Si", 0.9532, 0.0491, 0.2921], ["O", 0.2523, 0.3233, 0.579], ["O", 0.6464, 0.4843, 0.0022], ["O", 0.6081, 0.064, 0.9787], ["Si", 0.7535, 0.143, 0.6752], ["O", 0.8099, 0.2172, 0.7681], ["Si", 0.8374, 0.5519, 0.4557], ["O", 0.0323, 0.42, 0.163], ["O", 0.5374, 0.4916, 0.2174], ["Si", 0.769, 0.7548, 0.5613], ["O", 0.2598, 0.7353, 0.402], ["O", 0.2037, 0.1667, 0.2178], ["O", 0.8177, 0.407, 0.1038], ["Si", 0.456, 0.836, 0.7522], ["Si", 0.2617, 0.6335, 0.3203], ["Si", 0.5366, 0.1388, 0.217], ["Si", 0.6929, 0.8977, 0.738], ["O", 0.8372, 0.6439, 0.5494], ["O", 0.1168, 0.3473, 0.9754], ["O", 0.831, 0.8443, 0.4925], ["O", 0.5628, 0.5624, 0.4154], ["Si", 0.2207, 0.1794, 0.3472], ["O", 0.4221, 0.7065, 0.7529], ["O", 0.2059, 0.0025, 0.833], ["Si", 0.9614, 0.1494, 0.5186], ["Si", 0.5805, 0.1898, 0.9981], ["O", 0.0538, 0.0333, 0.2122], ["O", 0.3818, 0.06, 0.9984], ["O", 0.4123, 0.6106, 0.0697], ["O", 0.0308, 0.0444, 0.5579], ["Si", 0.8443, 0.8617, 0.3661], ["Si", 0.6953, 0.4489, 0.6029], ["O", 0.4873, 0.2221, 0.9096], ["O", 0.818, 0.3902, 0.9015], ["O", 0.1585, 0.2855, 0.3916], ["O", 0.2347, 0.3864, 0.7751], ["O", 0.6437, 0.0708, 0.2063], ["Sn", 0.5845, 0.5904, 0.1018], ["O", 0.6501, 0.7383, 0.5072], ["Si", 0.2774, 0.6228, 0.082], ["O", 0.0865, 0.6731, 0.506], ["Si", 0.1535, 0.0094, 0.5286], ["O", 0.3718, 0.5678, 0.3289], ["O", 0.451, 0.8861, 0.0905], ["Sn", 0.6197, 0.9036, 0.9947], ["O", 0.7385, 0.9219, 0.3195], ["O", 0.7038, 0.8814, 0.865], ["O", 0.8403, 0.1517, 0.5728], ["O", 0.3508, 0.5135, 0.6589], ["O", 0.5256, 0.2163, 0.1141], ["Si", 0.3191, 0.3849, 0.6757], ["O", 0.757, 0.4142, 0.7099], ["O", 0.4679, 0.867, 0.8802], ["Si", 0.164, 0.109, 0.8996], ["O", 0.9568, 0.5333, 0.4104], ["Si", 0.5747, 0.6334, 0.5223], ["O", 0.2543, 0.9733, 0.1438], ["O", 0.8921, 0.5888, 0.1808], ["O", 0.8626, 0.7558, 0.2938], ["O", 0.474, 0.2122, 0.5217], ["O", 0.851, 0.0609, 0.2117], ["O", 0.3505, 0.8951, 0.7043], ["Si", 0.4548, 0.2556, 0.4011], ["Si", 0.5337, 0.2691, 0.6215], ["Si", 0.1913, 0.7522, 0.5129], ["Si", 0.0778, 0.5556, 0.4478], ["O", 0.5738, 0.7315, 0.0076], ["Si", 0.483, 0.4999, 0.3343], ["O", 0.4544, 0.669, 0.5546], ["O", 0.5477, 0.2064, 0.3257], ["O", 0.2502, 0.6752, 0.1974], ["O", 0.2655, 0.1953, 0.9012], ["O", 0.6285, 0.189, 0.6655], ["O", 0.9911, 0.5193, 0.0058], ["Sn", 0.4162, 0.7613, 0.9891], ["Si", 0.3856, 0.1433, 0.8965], ["O", 0.1601, 0.5565, 0.3468], ["O", 0.1875, 0.0717, 0.4172], ["Si", 0.8395, 0.3449, 0.7826], ["O", 0.0363, 0.254, 0.5549], ["O", 0.7839, 0.4458, 0.5072]]}, "structure_after_r2scan": {"lattice_angstrom": [[12.168, -0.121, -0.048], [-0.121, 12.113, -0.191], [-0.048, -0.191, 12.952]], "sites_fractional": [["O", 0.763, 0.9154, 0.0982], ["O", 0.234, 0.0487, 0.6333], ["O", 0.6339, 0.5867, 0.6147], ["O", 0.7644, 0.5771, 0.355], ["O", 0.9592, 0.3962, 0.7483], ["O", 0.399, 0.0641, 0.1994], ["O", 0.7346, 0.6617, 0.1696], ["Sn", 0.0924, 0.3376, 0.8053], ["O", 0.504, 0.3713, 0.371], ["O", 0.9495, 0.9467, 0.332], ["O", 0.5877, 0.383, 0.5829], ["O", 0.7342, 0.0257, 0.7156], ["O", 0.4272, 0.308, 0.6875], ["O", 0.254, 0.7039, 0.6087], ["Si", 0.1082, 0.4432, 0.0481], ["O", 0.2689, 0.6922, 0.9992], ["Si", 0.3666, 0.6447, 0.6411], ["Si", 0.2836, 0.0113, 0.7437], ["O", 0.12, 0.4646, 0.5228], ["O", 0.3847, 0.0883, 0.7919], ["O", 0.1074, 0.1151, 0.0201], ["Si", 0.136, 0.3329, 0.5109], ["O", 0.3454, 0.2262, 0.3524], ["Si", 0.7395, 0.3912, 0.9979], ["Si", 0.7286, 0.969, 0.2093], ["O", 0.6879, 0.2675, 0.9891], ["Si", 0.3397, 0.9899, 0.1084], ["O", 0.942, 0.1525, 0.3928], ["O", 0.5647, 0.8754, 0.7115], ["Si", 0.1275, 0.0882, 0.1419], ["Si", 0.9385, 0.4676, 0.1243], ["Si", 0.8227, 0.6339, 0.2573], ["O", 0.175, 0.8827, 0.5113], ["O", 0.0662, 0.1807, 0.8246], ["O", 0.7691, 0.8184, 0.6659], ["O", 0.2295, 0.4916, 0.0789], ["Si", 0.9281, 0.0697, 0.2916], ["O", 0.2515, 0.3166, 0.5723], ["O", 0.6472, 0.4857, 0.0065], ["O", 0.618, 0.0528, 0.9719], ["Si", 0.7517, 0.1492, 0.674], ["O", 0.8053, 0.2355, 0.7594], ["Si", 0.8334, 0.551, 0.458], ["O", 0.0421, 0.3841, 0.144], ["O", 0.5498, 0.5098, 0.2249], ["Si", 0.7754, 0.7718, 0.5491], ["O", 0.273, 0.7222, 0.404], ["O", 0.1898, 0.1705, 0.2264], ["O", 0.8242, 0.4044, 0.0953], ["Si", 0.4517, 0.8325, 0.764], ["Si", 0.2686, 0.6171, 0.3225], ["Si", 0.525, 0.1055, 0.2137], ["Si", 0.6962, 0.8997, 0.7376], ["O", 0.8393, 0.6559, 0.5392], ["O", 0.1184, 0.3658, 0.9494], ["O", 0.8418, 0.8581, 0.4796], ["O", 0.5608, 0.573, 0.421], ["Si", 0.2201, 0.1867, 0.3481], ["O", 0.4177, 0.7009, 0.7489], ["O", 0.1908, 0.0129, 0.8361], ["Si", 0.9585, 0.1521, 0.5191], ["Si", 0.5901, 0.179, 0.0051], ["O", 0.008, 0.0783, 0.1933], ["O", 0.3649, 0.0449, 0.9972], ["O", 0.432, 0.6064, 0.0714], ["O", 0.0348, 0.0476, 0.5476], ["Si", 0.8571, 0.855, 0.3563], ["Si", 0.6878, 0.4655, 0.6091], ["O", 0.4856, 0.2146, 0.9347], ["O", 0.8161, 0.4031, 0.8978], ["O", 0.1486, 0.2888, 0.3933], ["O", 0.2338, 0.3914, 0.7601], ["O", 0.6006, 0.9981, 0.2005], ["Sn", 0.5994, 0.596, 0.1089], ["O", 0.6517, 0.7568, 0.5009], ["Si", 0.2947, 0.607, 0.0915], ["O", 0.0843, 0.68, 0.4916], ["Si", 0.1627, 0.0153, 0.528], ["O", 0.3682, 0.5337, 0.3387], ["O", 0.3952, 0.8713, 0.1082], ["Sn", 0.6554, 0.8973, 0.9867], ["O", 0.7412, 0.8837, 0.3017], ["O", 0.7227, 0.8677, 0.8552], ["O", 0.8392, 0.1477, 0.5767], ["O", 0.3564, 0.511, 0.6436], ["O", 0.5564, 0.1909, 0.1254], ["Si", 0.319, 0.3826, 0.6656], ["O", 0.7487, 0.4399, 0.7152], ["O", 0.4739, 0.8536, 0.8883], ["Si", 0.1522, 0.1249, 0.9025], ["O", 0.9531, 0.5174, 0.4202], ["Si", 0.5734, 0.6508, 0.5216], ["O", 0.2089, 0.9826, 0.1328], ["O", 0.9169, 0.5536, 0.2159], ["O", 0.8929, 0.7387, 0.3058], ["O", 0.4782, 0.2126, 0.5099], ["O", 0.8046, 0.0766, 0.2433], ["O", 0.342, 0.8933, 0.7259], ["Si", 0.4688, 0.2458, 0.3909], ["Si", 0.5296, 0.2693, 0.6136], ["Si", 0.1981, 0.752, 0.5049], ["Si", 0.0773, 0.5551, 0.4429], ["O", 0.5832, 0.7502, 0.0311], ["Si", 0.496, 0.4971, 0.3361], ["O", 0.4528, 0.6859, 0.5556], ["O", 0.5461, 0.1632, 0.3251], ["O", 0.274, 0.6597, 0.2054], ["O", 0.2635, 0.2038, 0.913], ["O", 0.6263, 0.1904, 0.6535], ["O", 0.0078, 0.5315, 0.0328], ["Sn", 0.4178, 0.7615, 0.9995], ["Si", 0.3785, 0.1389, 0.91], ["O", 0.1532, 0.5512, 0.3406], ["O", 0.202, 0.0811, 0.4249], ["Si", 0.8329, 0.3665, 0.7792], ["O", 0.0313, 0.263, 0.5569], ["O", 0.7752, 0.4509, 0.5163]]}, "run_times": ["r²SCAN and HSE06 on the channel's crystal in our DFT code (4 atoms): 11 s on 16 vCPUs (Intel Xeon).", "melt, quench and vibrations of the glass with PET-MAD, 6 runs (117 atoms): 1,488 to 1,783 s each on 4 vCPUs (Intel Xeon).", "r²SCAN relaxation of the glass in our DFT code, 6 runs (117 atoms): 205 to 580 s each on 16 vCPUs (AMD EPYC, Intel Xeon).", "levels of the glass in our DFT code, once with HSE06 and twice with dielectric-dependent PBE0, 6 runs (117 atoms): 222 to 464 s each on 16 vCPUs (AMD EPYC).", "melt and quench of the insulator on the channel with PET-MAD, 10 runs (297 atoms): 711 to 2,022 s each on 16 vCPUs (AMD EPYC, Intel Xeon).", "r²SCAN relaxation of the stack in our DFT code, 10 runs (387 atoms): 517 to 1,446 s each on 16 vCPUs (AMD EPYC, Intel Xeon)."]}